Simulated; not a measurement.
{"formula": "C24H26N2O14Zn2", "space_group": "P-1", "property": "Bader charges", "method": {"name": "r²SCAN+rVV10, with Bader's analysis of the density", "program": "our DFT code", "known_error": "In our tests on over 100 crystals, our DFT code's and VASP's mean charges of an element differed by 0.01 e in the median, and by about 0.3 e at most, in perchlorates, where our DFT code's match a calculation with all the electrons."}, "notes": ["Sites are numbered by element in the order of the structure's list, and are given only where an element's atoms differ by 0.05 e or more.", "A Bader charge is not an oxidation state: in a salt it's usually smaller, and in an alloy it also counts how the atoms share the space.", "Our own script averages the atoms' charges, and gives any maximum of the density on a bond between two like atoms of a non-metal or metalloid to those atoms.", "The remaining notes are on the crystal's structure and ground state.", "The gap in r²SCAN+rVV10 is typically 20 to 30% too narrow, by our tests."], "values": {"mean_charges_e": {"N": -1.35, "H": 0.26, "Zn": 1.35, "C": 0.45, "O": -1.25}, "charges_of_unlike_sites_e": {"H1": 0.09, "H2": 0.13, "H3": 0.66, "H4": 0.13, "H5": 0.65, "H6": 0.11, "H7": 0.05, "H8": 0.63, "H9": 0.09, "H10": 0.04, "H11": 0.63, "H12": 0.1, "H13": 0.1, "C1": 0.5, "C2": 0.01, "C3": -0.03, "C4": -0.01, "C5": 0.53, "C6": 1.72, "C7": 0.49, "C8": -0.01, "C9": 0.48, "C10": 1.7, "C11": -0.04, "C12": 0.03, "O1": -1.28, "O2": -1.26, "O3": -1.26, "O4": -1.26, "O5": -1.26, "O6": -1.16, "O7": -1.29}, "mean_basin_volumes_Å3": {"N": 13.6, "H": 4.3, "Zn": 10.8, "C": 8.5, "O": 16.8}}, "structure": {"cell": {"a": 7.607, "b": 8.282, "c": 10.552, "alpha": 107.93, "beta": 95.73, "gamma": 92.64}, "sites": [["N", "2i", 0.0819, 0.0972, 0.281], ["H", "2i", 0.0599, 1.0087, 0.604], ["H", "2i", 0.1171, 0.7355, 0.4438], ["H", "2i", 0.1209, 0.3817, 0.8656], ["H", "2i", 0.1587, 0.5115, 0.3183], ["H", "2i", 0.1935, 0.2114, 0.8783], ["H", "2i", 0.212, 0.2282, 0.1747], ["H", "2i", 0.2461, 0.7833, 0.7548], ["H", "2i", 0.2979, 0.0339, 0.9716], ["H", "2i", 0.3009, 0.2399, 0.6538], ["H", "2i", 0.3789, 0.1013, 0.5125], ["H", "2i", 0.4201, 0.1033, 0.8852], ["H", "2i", 0.4363, 0.7917, 0.6246], ["H", "2i", 0.4509, 0.7811, 0.8498], ["Zn", "2i", 0.1364, 0.8558, 0.1774], ["C", "2i", 0.0096, 0.8894, 0.6143], ["C", "2i", 0.017, 0.4163, 0.4538], ["C", "2i", 0.0424, 0.7352, 0.5258], ["C", "2i", 0.1073, 0.4014, 0.342], ["C", "2i", 0.1388, 0.2416, 0.26], ["C", "2i", 0.2264, 0.7119, 0.9299], ["C", "2i", 0.3206, 0.7118, 0.8107], ["C", "2i", 0.4154, 0.2172, 0.5977], ["C", "2i", 0.4209, 0.5277, 0.6175], ["C", "2i", 0.4402, 0.8293, 0.3123], ["C", "2i", 0.4611, 0.6627, 0.5697], ["C", "2i", 0.4605, 0.3631, 0.5479], ["O", "2i", 0.1003, 0.2562, 0.8264], ["O", "2i", 0.1749, 0.5831, 0.9547], ["O", "2i", 0.2075, 0.8638, 0.0067], ["O", "2i", 0.2833, 0.7575, 0.2954], ["O", "2i", 0.343, 0.1387, 0.9562], ["O", "2i", 0.3385, 0.5441, 0.73], ["O", "2i", 0.4779, 0.9411, 0.2603]], "relaxed_in": "r²SCAN+rVV10", "starting_structure": "a measured one from the Crystallography Open Database"}, "ground_state": {"method": "r²SCAN+rVV10", "program": "our DFT code", "energy_above_hull_meV_per_atom": 169, "magnetic_order": "none"}, "notes_on_the_results": {"notes": ["The basins leave out 4% of the cell, where the density is under 0.001 electrons per bohr³."]}, "run_times": {"this_property": ["Our DFT code, r²SCAN+rVV10 single point with Bader charges (68 atoms, 72 k-points): 51 s on 16 vCPUs (AMD EPYC)."]}}